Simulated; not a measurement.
{"formula": "HfZrO4", "space_group": "Cmmm", "property": "core-level shift in X-ray photoemission", "of": {"line": "O 1s", "reference": "IrO₂, in space group 136"}, "method": {"name": "r²SCAN without spin–orbit coupling, with a core electron taken out of one atom in a supercell of 48 atoms, and the valence electrons relaxed (ΔSCF). Our own script subtracts the reference crystal's result", "program": "VASP 6.6.1, with our DFT code and pydefect 0.10.1 for a charged supercell's images", "known_error": "In our tests on 16 lines of oxides with a gap, 11 shifts were 0.4 to 1.5 eV above the measured ones, by 1.1 on average, and the others, which were Ti's and those of the narrow-gap Bi₂O₂Se, were up to 0.8 below them."}, "notes": ["The hole leaves the supercell charged. The screening part includes a correction of +0.54 eV for its periodic images, with the electrons' permittivity of 4.3 to 4.9 that our DFT code gives in r²SCAN.", "Counted from the valence band's top, as the known error's measurements of such crystals are too, a shift tells as much of that top as of the atom's charge. Counted from the Fermi level, as most spectra are, the line would lie higher by up to that top's real distance from the conduction band. The top is r²SCAN's, whose error differs between kinds of state, so a small shift between two crystals with unlike tops may be the functional's.", "The sites of O are numbered as the structure lists them, and a value without a site is the mean over its atoms.", "A positive shift is a higher binding energy than the reference's. The initial-state part is from the level's depth in the ground state, and the screening part is positive where the hole is screened less well than in the reference. Satellites, vibrations and surfaces are left out.", "The level's depth is from the crystal's own cell, and the screening part from two runs of the supercell with the same settings, with the hole and without. There the hole's atom is a species of its own, and the others may have softer PAW files.", "The reference was calculated at its measured structure.", "The remaining notes are on the crystal's structure and ground state.", "The gap in r²SCAN is typically 20 to 30% too narrow, by our tests."], "caution": "The crystal's structure or ground state is in some doubt; see the notes after the results.", "values": {"binding_energy_from_the_valence_band_top_eV": 528.05, "binding_energy_shift_eV": -1.95, "initial_state_part_eV": -3.56, "screening_part_eV": 1.62, "binding_energy_from_the_valence_band_top_by_site_eV": {"O1": 528.05, "O2": 528.06}, "binding_energy_shift_by_site_eV": {"O1": -1.95, "O2": -1.94}, "initial_state_part_by_site_eV": {"O1": -3.55, "O2": -3.58}, "screening_part_by_site_eV": {"O1": 1.59, "O2": 1.64}, "counted_from": "the valence band's top", "reference_counted_from": "the Fermi level"}, "structure": {"cell": {"a": 6.856, "b": 6.871, "c": 3.238}, "sites": [["Hf", "2a", 0, 0, 0], ["Zr", "2c", 0.5, 0, 0.5], ["O", "4g", 0.3043, 0, 0], ["O", "4j", 0, 0.1935, 0.5]], "relaxed_in": "r²SCAN", "starting_structure": "a calculated one from the Materials Project"}, "ground_state": {"method": "r²SCAN", "program": "our DFT code", "energy_above_hull_meV_per_atom": 52, "magnetic_order": "none"}, "notes_on_the_results": {"notes": ["The remaining notes are on the crystal's structure and ground state.", "Another structure of this formula, one from the Materials Project in space group I4_1md, lies 15 meV per atom below the crystal."]}, "run_times": {"this_property": ["Our DFT code, r²SCAN DFPT permittivity and Born charges with their ground state (6 atoms, 128 k-points, 128-point k-mesh for the density and further k-points of its own for the field's response): 17 s on 4 vCPUs (AMD EPYC).", "pydefect, image-charge correction: 1 s on 4 vCPUs (AMD EPYC).", "Its runs, timed or not, include those on its reference."]}}